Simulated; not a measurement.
{"formula": "RbSH", "space_group": "P2_1/m", "property": "orbital make-up of the electronic states", "method": {"name": "r²SCAN+rVV10, with Löwdin's projections of the states", "program": "our DFT code", "known_error": "In our tests on 61 crystals, our DFT code and VASP agreed within 0.05 eV on a centre and 1 point on a share nine times in ten, but another choice of orbitals often changes a share by 10 to 60% of itself, and typically moves a centre by 0.1 eV, or by 0.3 for an early metal's d and 0.7 for a metal's p."}, "notes": ["Our DFT code projects the states on free atoms' orbitals, made orthogonal by Löwdin's method, and our own script averages over energy, so counts and shares are approximate.", "A shell's centre is the mean energy of the middle 80% of its filled states, over all its element's atoms, and its marks are the means around their 10% and 90% points. Its count includes its share of the bonds, so a formally empty shell has one too.", "Energies are from the valence-band top, and states are counted down to −12 eV, or −17 for Rb 4p and S 3p. A shell may have gaps between its marks, so its centre is a mean and needn't be a level. Weight in a distant band can pull a mark far out, and the centre too.", "The shares of the highest filled and the lowest empty state are means over any states that are degenerate with them. Those within 0.3 eV can differ, since a flatter band nearby can outweigh that state.", "These states are calculated without spin–orbit coupling, which would split Rb 4p.", "The remaining notes are on the crystal's structure and ground state.", "A real form can lie above another if it is made at high pressure or temperature. DFT can also misrank two forms, as r²SCAN puts rutile above anatase, and hcp Co above bcc.", "The gap in r²SCAN+rVV10 is typically 20 to 30% too narrow, by our tests."], "caution": "Some of these results are doubtful; see the notes after them.", "structure": {"cell": {"a": 4.498, "b": 5.12, "c": 6.825, "beta": 102.24}, "sites": [["Rb", "2e", 0.2329, 0.25, 0.2619], ["H", "2e", 0.5278, 0.25, 0.8985], ["S", "2e", 0.2644, 0.25, 0.761]], "relaxed_in": "r²SCAN+rVV10", "starting_structure": "a calculated one from the Materials Project"}, "values": {"filled_shells": {"Rb 4p": {"electrons_per_atom": 6.0, "centre_eV": -9.79, "lower_mark_eV": -9.9, "upper_mark_eV": -9.7}, "H 1s": {"electrons_per_atom": 0.7, "centre_eV": -5.59, "lower_mark_eV": -11.9, "upper_mark_eV": -3.9}, "S 3p": {"electrons_per_atom": 5.0, "centre_eV": -1.18, "lower_mark_eV": -4.1, "upper_mark_eV": -0.3}}, "shares_within_0.3_eV_of_the_valence_band_top_percent": {"S 3p": 97, "the rest": 3}, "shares_within_0.3_eV_of_the_conduction_band_bottom_percent": {"H 1s": 6, "S 3p": 6, "the rest": 89}, "shares_of_the_highest_filled_state_percent": {"S 3p": 98, "the rest": 2}, "shares_of_the_lowest_empty_state_percent": {"H 1s": 4, "S 3p": 3, "the rest": 93}}, "ground_state": {"method": "r²SCAN+rVV10", "program": "our DFT code", "energy_above_hull_meV_per_atom": 13, "magnetic_order": "none"}, "notes_on_the_results": {"notes": ["The highest energy at which Rb 4p holds most of the states is −9.55 eV, and the next band begins 5.10 eV above that.", "The rest of the states lies in shells that aren't named, such as most elements' outer s, or in no orbital, as between the atoms. At the conduction-band bottom it is so large that the named shells are a poor description. Most metals' empty p shells aren't projected on, so their neighbours' counts and shares take in part of that weight.", "The remaining notes are on the crystal's structure and ground state.", "The crystal lies 13 meV per atom above another structure of this formula, one built by analogy with a form of CsHS, in space group I4/m."]}, "run_times": {"this_property": ["Our DFT code, r²SCAN+rVV10 single point with density of states (6 atoms, 120 k-points, 1,287-point k-mesh for the density of states): 13 s on 16 vCPUs (AMD EPYC)."]}}